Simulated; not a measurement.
{"step": "the O vacancy + H₂ → 2 H on its cations", "site": "a vacancy of O", "place": "2.0 Å into the amorphous In₃GaZn₂O₈ from interface 2, amorphous In₃GaZn₂O₈ over amorphous HfO₂", "stack": "amorphous HfO₂ on amorphous In₃GaZn₂O₈", "series": ["the reactions of one O vacancy (at O133, a vacancy of O) in a stack of amorphous HfO₂ on amorphous In₃GaZn₂O₈, by the reagent", "the step the O vacancy + H₂ → 2 H on its cations, at the O vacancy of amorphous In₃GaZn₂O₈ in a stack of amorphous HfO₂ on amorphous In₃GaZn₂O₈, by its depth at interface 2, amorphous In₃GaZn₂O₈ over amorphous HfO₂", "the O vacancy + H₂ → 2 H on its cations, at the vacancy that O133 leaves in a stack of amorphous HfO₂ on amorphous InGa₃Zn₂O₈, and in stacks made from the same glass, by the channel's share of In among In and Ga"], "model": "The clean cell has 260 atoms and is 11.0 × 11.0 Å in the plane. It repeats 14 Å of amorphous In₃GaZn₂O₈ and 12 Å of amorphous HfO₂, with no vacuum. The periodic stack has 14 Å of amorphous In₃GaZn₂O₈ and 12 Å of amorphous HfO₂, with two abrupt interfaces and no hydrogen. Both glasses were melted and quenched together, with walls to keep their cations from mixing, on the learned potential NEP89, and then annealed on the learned potential PET-MAD, while a restraint kept the layers from polarising along the normal. This one was chosen from 8 that r²SCAN relaxed, by their energies, gaps, built-in fields and odd coordinations. It was quenched as InGaZnO₄, and In then replaced half of the Ga, evenly in depth and on the sites with more neighbours. r²SCAN aged it by keeping whichever of 812 local disturbances lowered it, and relaxed its atoms and its period at a fixed area. The glass rearranged on that replacement, with atoms moving by up to 2.3 Å, so a site may have other neighbours than in the InGaZnO₄ stack. The disorder of so small a cell leaves a built-in field of about 0.4 V/nm in the amorphous In₃GaZn₂O₈, in r²SCAN. It is one model of many possible local structures.", "method": "Plane-wave PAW DFT in our DFT code, with waves that fade out about a cutoff of 510 eV and end at 561, the one k-point (¼, ¼, ¼) and 0.01 eV of Gaussian smearing. A model of springs sketched routes for this step, with its possible partners and the sides from which they meet. PET-MAD and another learned potential followed those, and proposed 5 routes. The meta-GGA r²SCAN took a single point at each one's top, and relaxed the ends of the lowest 4, with all atoms free in a fixed lattice. It ran a climbing-image nudged elastic band of five inner images on 3 of them, and the one with about the lowest top is given, with a preference for the named bonds and for low ends. That path's top came before one of its bonds broke, so it was run again for the part in which that breaks, which is the part given. The screened hybrid HSE06 then relaxed that route's ends and band again. The values in the double range-separated hybrid HISS are single points on HSE06's structures. The values in r²SCAN+rVV10 and the GGA RPBE are single points on r²SCAN's structures. The periodic images of each stage's fitted dipole are removed by this study's own model of layered dielectrics. Every functional's start, top and end were solved with a search for lower electronic states. This is one step at one site of one model, and another mechanism can be lower. The energies have no vibrations, tunnelling or temperature.", "known_errors": "Against 10 measured activation energies of H₂'s reaction with dangling bonds and of the H's loss, with zero-point terms, HSE06 was 0.35 eV off on average (16% of their size). That missed our marks, but beat predicting no change between like cases. The others' mean misses were: HISS 0.36 eV (17%), r²SCAN 0.39 eV (18%). At the Si and Ge of a channel, its barriers counted from H₂ in the gas were on average 0.33 eV too low (21%), and its energies to free an H atom 0.48 eV too high (18%). Some of the measured barriers count from H₂ dissolved in the oxide, which could move that first error by 0.1 eV (6%) either way. Those are all in Si, SiGe, SiC or SiO₂, and no other material's, passivant's or step's energy was checked. In 162 cases drawn at random, a wider search from another seed found a top over 0.1 eV lower in r²SCAN for 11, by up to 1.05 eV (65% of its barrier). In 124 cases, VASP's r²SCAN barrier on the same structures differed by 0.01 eV on average (0.9%). A site alone was relaxed once from the clean stack's structure, with no search for lower forms. ", "notes": ["This is only the part of a route in which H261–H262 breaks, and its start is a well on that route. ", "The two paths differ in whether In25–O69 changes, so some of the functionals' spread may come from that."], "conventions": "The reaction energy is the end's less the start's. Each is this route's own local minimum, with the reactants or the products side by side, and their lowest form can lie well under it. Atoms keep their numbers in the clean stack, but for added ones and the site's own H, which follow those, and z runs across the layers. Each near atom is given in one periodic image, so a bond may cross the cell's edge. An IAO charge is an atom's charge in our DFT code's intrinsic atomic orbitals.", "bonds_in_HSE06": {"broken": ["Ga7–Ga10", "Zn43–O245", "O107–Hf145", "H261–H262"], "formed": ["Ga7–H261", "Ga10–H261", "In38–H262", "Zn43–H262"]}, "reaction_energy_eV": {"HSE06": -0.22, "HISS": -0.38, "r²SCAN": -0.18, "r²SCAN+rVV10": -0.15, "RPBE": 0.11}, "agreement_of_the_functionals": {"spread_of_the_barrier": "0.19 eV, or 32% of HSE06's barrier", "all_give_the_reaction_energy_one_sign": false}, "paths": {"HSE06": {"distance_along_it_angstrom": [0.0, 0.86, 1.65, 2.39, 2.68, 3.33, 4.11], "uncorrected_energy_eV": [0.0, 0.14, 0.57, -0.14, -0.18, -0.22, -0.24], "lengths_angstrom": {"Ga7–Ga10": [2.48, 2.49, 2.6, 2.84, 2.88, 2.87, 2.84], "Ga7–H261": [2.36, 2.24, 1.95, 1.71, 1.72, 1.72, 1.76], "Ga10–H261": [2.67, 2.36, 1.91, 1.62, 1.61, 1.62, 1.64], "In38–H261": [2.43, 2.42, 2.44, 2.67, 2.63, 2.61, 2.6], "In38–H262": [2.69, 2.43, 2.14, 1.9, 1.89, 1.87, 1.9], "Zn43–O245": [2.25, 2.72, 3.02, 3.15, 3.23, 3.14, 2.99], "Zn43–H262": [2.28, 2.03, 1.78, 1.65, 1.65, 1.65, 1.66], "O107–Hf145": [2.67, 2.72, 2.89, 3.06, 3.1, 3.06, 3.09], "H261–H262": [0.75, 0.76, 0.99, 1.73, 1.79, 1.82, 1.97]}}, "r²SCAN": {"distance_along_it_angstrom": [0.0, 0.57, 1.17, 1.69, 2.43, 3.05, 3.78], "uncorrected_energy_eV": [0.0, 0.07, 0.32, 0.59, -0.05, -0.15, -0.2], "lengths_angstrom": {"Ga7–Ga10": [2.47, 2.47, 2.5, 2.59, 2.84, 2.87, 2.85], "Ga7–H261": [2.37, 2.3, 2.14, 1.94, 1.7, 1.72, 1.74], "Ga10–H261": [2.65, 2.46, 2.17, 1.88, 1.61, 1.62, 1.64], "In25–O69": [3.09, 3.16, 3.16, 3.13, 3.09, 2.89, 2.49], "In38–H261": [2.41, 2.4, 2.38, 2.42, 2.64, 2.61, 2.6], "In38–H262": [2.69, 2.51, 2.3, 2.12, 1.9, 1.88, 1.92], "Zn43–O245": [2.18, 2.37, 2.69, 2.91, 3.03, 3.04, 2.9], "Zn43–H262": [2.3, 2.17, 1.94, 1.77, 1.64, 1.64, 1.66], "O107–Hf145": [2.64, 2.67, 2.74, 2.86, 3.04, 3.04, 3.08], "H261–H262": [0.75, 0.75, 0.79, 1.0, 1.73, 1.85]}}}, "hydrogen's_vibrations_in_r²SCAN": {"moving_atoms_with_all_others_held": ["H261", "H262"], "harmonic_modes_per_cm": {"start": [353, 401, 529, 707, 736, 4203], "top": ["410i", 773, 897, 1118, 1309, 1478], "end": [542, 694, 1165, 1259, 1612, 1656], "H₂ in the gas": [4437]}, "zero_point_energy_to_add_eV": {"barrier": {"H": -0.084, "D": -0.059}, "top_over_H₂_in_the_gas": {"H": 0.07, "D": 0.05}, "reverse_barrier": {"H": -0.084, "D": -0.059}, "reaction_energy": {"H": 0.0, "D": 0.0}}}, "electrons_in_HSE06": {"gap of amorphous In₃GaZn₂O₈, eV": 2.26, "start": {"iao_charges": {"H261": -0.01, "H262": 0.02, "Ga10": 0.65, "Ga7": 0.75, "Zn43": 1.48, "In38": 1.16}, "localised orbitals over the valence edge of amorphous In₃GaZn₂O₈": [{"eV": 1.19, "spin": "both", "filling": 1.0, "largest_shares": {"Ga10": 0.23, "Ga7": 0.15, "O107": 0.14, "H261": 0.06}}]}, "top": {"iao_charges": {"H261": 0.03, "H262": -0.28, "Ga10": 0.75, "Ga7": 0.84, "Zn43": 1.47, "In38": 1.12}, "localised orbitals over the valence edge of amorphous In₃GaZn₂O₈": [{"eV": 1.48, "spin": "both", "filling": 1.0, "largest_shares": {"H262": 0.19, "H261": 0.13, "Ga10": 0.12, "O107": 0.1}}]}, "end": {"iao_charges": {"H261": -0.16, "H262": -0.39, "Ga10": 0.93, "Ga7": 0.98, "Zn43": 1.47, "In38": 1.05}, "localised orbitals over the valence edge of amorphous In₃GaZn₂O₈": [{"eV": 0.31, "spin": "both", "filling": 1.0, "largest_shares": {"H262": 0.3, "O228": 0.12, "H261": 0.08, "Zn43": 0.07}}]}}, "ends_in_HSE06": {"start": [{"atom": "H261", "bonds_angstrom": {"H262": 0.749}}, {"atom": "H262", "bonds_angstrom": {"H261": 0.749}}, {"atom": "Ga10", "bonds_angstrom": {"O203": 1.874, "O222": 1.883, "O233": 1.894, "Ga7": 2.482}, "bond_angles_degrees": [98.0, 99.3, 103.3, 104.8, 112.4, 138.5]}, {"atom": "Ga7", "bonds_angstrom": {"O74": 1.877, "O181": 1.952, "O107": 1.976, "O225": 2.036, "Ga10": 2.482}}, {"atom": "Zn43", "bonds_angstrom": {"O69": 1.892, "O81": 1.955, "O228": 2.069, "O245": 2.255}, "bond_angles_degrees": [85.7, 94.7, 102.8, 111.3, 129.4, 136.4]}, {"atom": "In38", "bonds_angstrom": {"O203": 2.053, "O134": 2.081, "O228": 2.24, "O62": 2.364}}], "end": [{"atom": "H261", "bonds_angstrom": {"Ga10": 1.642, "Ga7": 1.755}, "bond_angles_degrees": [113.2]}, {"atom": "H262", "bonds_angstrom": {"Zn43": 1.665, "In38": 1.896}, "bond_angles_degrees": [113.5]}, {"atom": "Ga10", "bonds_angstrom": {"H261": 1.642, "O222": 1.832, "O233": 1.838, "O203": 1.839}, "bond_angles_degrees": [100.0, 102.4, 102.5, 103.0, 121.2, 124.4]}, {"atom": "Ga7", "bonds_angstrom": {"H261": 1.755, "O74": 1.847, "O181": 1.875, "O107": 1.878, "O225": 1.929}}, {"atom": "Zn43", "bonds_angstrom": {"H262": 1.665, "O81": 1.947, "O69": 1.947, "O228": 2.062}, "bond_angles_degrees": [85.1, 99.2, 105.7, 112.5, 117.5, 125.3]}, {"atom": "In38", "bonds_angstrom": {"H262": 1.896, "O98": 2.036, "O203": 2.101, "O134": 2.104, "O228": 2.27}}]}, "near_atoms_in_HSE06_angstrom": {"start": {"H262": [0.31, -0.7, -0.24], "H261": [-0.26, -0.25, -0.08], "Zn43": [0.55, -1.27, 1.95], "In38": [0.86, 1.9, 0.18], "O228": [1.75, 0.37, 1.56], "O98": [1.27, 1.23, -1.67], "O81": [0.7, -2.61, 0.54], "Ga7": [-2.27, -0.34, -1.31], "O74": [-0.9, -0.9, -2.45], "Ga10": [-2.1, 1.67, 0.14], "O69": [-1.0, -0.49, 2.71], "O203": [-0.81, 2.54, 1.19], "O181": [-2.3, -1.92, -0.16], "Zn49": [3.04, -0.45, 0.42], "Hf148": [0.84, -0.2, -3.12], "O99": [2.23, -1.32, -2.21], "Zn46": [2.13, -2.7, -0.88], "In36": [-2.86, -1.07, 1.87], "O222": [-3.41, 1.36, 1.46], "O62": [0.52, 3.72], "O134": [2.5, 3.04, 0.75], "O86": [-0.17, 1.81, -3.69], "O233": [-2.54, 3.12, -0.99], "O107": [-3.93, 0.7, -1.61], "Zn54": [1.26, -4.03, 1.89], "O225": [-3.38, -1.52, -2.55], "Hf150": [-1.78, -2.6, -3.42], "O245": [0.6, -3.01, 3.38], "In13": [-5.06, 0.72, 0.21], "O224": [-3.09, 1.49, -3.93], "In39": [-4.29, -2.73, -1.08], "O231": [-5.09, 2.84, -0.46], "Hf145": [-4.25, -0.25, -4.08]}, "top, those over 0.1 Å from the start": {"H262": [0.0, 0.0, 0.0], "H261": [-0.91, 0.35, -0.17], "Zn43": [0.4, -0.92, 1.47], "O228": [1.87, 0.47, 1.55], "O81": [0.67, -2.54, 0.48], "Ga10": [-2.15, 1.76, 0.15], "O107": [-3.85, 0.76, -1.49], "Zn54": [1.26, -3.86, 1.87], "O245": [0.56, -3.17, 3.48]}, "end, those over 0.1 Å from the start": {"H262": [-0.29, 0.25, 0.5], "H261": [-1.37, 1.05, -0.95], "Zn43": [0.34, -0.88, 1.54], "In38": [0.83, 1.76, 0.26], "O228": [1.96, 0.38, 1.65], "O81": [0.69, -2.46, 0.46], "Ga7": [-2.27, -0.37, -1.46], "Ga10": [-2.18, 1.98, 0.12], "O69": [-0.99, -0.77, 2.97], "O203": [-0.83, 2.74, 1.11], "O181": [-2.24, -1.67, -0.11], "O99": [2.29, -1.34, -2.28], "O222": [-3.26, 1.24], "O233": [-2.69, 3.37, -0.98], "O107": [-3.72, 0.82, -1.39], "Zn54": [1.35, -3.8, 1.81], "O245": [0.63, -3.18, 3.43], "Hf145": [-4.25, -0.31, -4.22]}}, "other_routes_in_r²SCAN": ["Its top lies 0.07 eV over the given one's.", "Its top lies 0.07 eV over the given one's."], "run_times": ["r²SCAN relaxation in our DFT code (260 atoms): 135 s on 16 vCPUs (AMD EPYC).", "r²SCAN single point with a search for lower states in our DFT code, 2 runs (259 to 260 atoms): 209 to 230 s each on 32 vCPUs (AMD EPYC, Intel Xeon).", "sketches of the reaction's routes from a model of springs: 4 s on 2 vCPUs (AMD EPYC).", "searches for saddles and their ends with a learned potential, and not DFT (261 atoms): 43 s on one shared H100.", "r²SCAN single point in our DFT code, 5 runs (261 atoms): 64 to 132 s each on 16 vCPUs (AMD EPYC, Intel Xeon).", "r²SCAN relaxation of a reaction's end in our DFT code, 9 runs (259 to 261 atoms): 168 to 406 s each on 16 vCPUs (AMD EPYC, Intel Xeon).", "search of the reaction's routes with the learned potential PET-MAD (261 atoms): 1,793 s on 16 vCPUs (AMD EPYC).", "r²SCAN elastic band in our DFT code, 3 runs (261 atoms): 1,177 to 1,217 s each on 32 vCPUs (AMD EPYC).", "r²SCAN relaxation of a reaction's end in our DFT code, 2 runs (261 atoms): 17 s each on one H100.", "r²SCAN elastic band in our DFT code (261 atoms): 84 s on one H100.", "r²SCAN single point with a search for lower states in our DFT code, 3 runs (261 atoms): 19 to 23 s each on one H100.", "HSE06 relaxation in our DFT code (260 atoms): 35 s on one H200.", "HSE06 single point with a search for lower states in our DFT code (260 atoms): 1,199 s on 32 vCPUs (AMD EPYC).", "HSE06 relaxation of a reaction's end in our DFT code, 3 runs (259 to 261 atoms): 28 to 38 s each on one H100.", "HSE06 elastic band in our DFT code (261 atoms): 164 s on one H100.", "HSE06 single point with a search for lower states in our DFT code, 4 runs (259 to 261 atoms): 67 to 75 s each on one H100.", "HISS single point with a search for lower states in our DFT code, 4 runs (259 to 261 atoms): 87 to 115 s each on one H100.", "HISS single point with a search for lower states in our DFT code (260 atoms): 1,479 s on 32 vCPUs (AMD EPYC).", "RPBE single point with a search for lower states in our DFT code, 3 runs (261 atoms): 16 to 20 s each on one H100.", "RPBE single point with a search for lower states in our DFT code, 2 runs (259 to 260 atoms): 116 to 127 s each on 32 vCPUs (AMD EPYC, Intel Xeon).", "r²SCAN+rVV10 single point with a search for lower states in our DFT code, 3 runs (261 atoms): 15 to 17 s each on one H100.", "r²SCAN+rVV10 single point with a search for lower states in our DFT code, 2 runs (259 to 260 atoms): 152 to 358 s each on 32 vCPUs (AMD EPYC, Intel Xeon).", "r²SCAN displacements of hydrogen in our DFT code, 3 runs (261 atoms): 465 to 1,900 s each on 16 vCPUs (AMD EPYC, Intel Xeon)."]}